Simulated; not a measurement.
{"formula": "Re2P", "space_group": "Pnma", "property": "the elastic constants, and the bulk, shear and Young's moduli", "method": {"name": "small strains, starting from the crystal as relaxed in r²SCAN+rVV10", "program": "our DFT code", "run_in": "r²SCAN+rVV10", "as_run": ["Our DFT code strained the relaxed crystal, in r²SCAN+rVV10."], "in_general": "The cell is strained slightly along each independent direction, its atoms are relaxed, and the elastic constants are read from the stresses, in the ground state's own method and magnetic order. The moduli are Hill's means for a dense polycrystal at 0 K. They say how a perfect crystal gives at first, and nothing of when it yields or breaks. Our DFT code, VASP or ABINIT gives the forces and stresses, and our own scripts fit the constants to them. Outside our DFT code they also relax the atoms, and they correct VASP's stress for its cutoff."}, "notes": ["Our DFT code strained the relaxed crystal, in r²SCAN+rVV10."], "structure": {"cell": {"a": 5.521, "b": 2.938, "c": 10.026}, "sites": [["Re", "4c", 0.1461, 0.25, 0.2134], ["Re", "4c", 0.1749, 0.25, 0.9354], ["P", "4c", 0.0985, 0.25, 0.602]], "relaxed_in": "r²SCAN+rVV10", "starting_structure": "a measured one from the Crystallography Open Database"}, "values": {"bulk_modulus_in_GPa": 324, "shear_modulus_in_GPa": 201, "Young's_modulus_in_GPa": 500}, "notes_on_the_results": {"notes": ["Elastic constants in GPa (atoms relaxed under strains of about 2%, x along a and y in the plane of a and b): C₁₁ = 686, C₁₂ = 219, C₁₃ = 208, C₂₂ = 534, C₂₃ = 167, C₃₃ = 538, C₄₄ = 228, C₅₅ = 202, C₆₆ = 192.", "A polycrystal, by Hill's mean: bulk modulus 324 GPa, shear modulus 201 GPa, Young's modulus 500 GPa, Poisson's ratio 0.24."]}, "run_times": {"this_calculation": ["Our DFT code, r²SCAN+rVV10 relaxation in a fixed cell for the elastic constants, 6 runs (12 atoms, 1,932 k-points): from 2.9 min (6 steps) to 5.5 min (7 steps) on 16 vCPUs (AMD EPYC), summing to 24 min."]}}